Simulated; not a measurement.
{"formula": "KNdPdO3", "space_group": "C2/m", "property": "lattice thermal conductivity", "of": {"temperature_K": 600}, "method": {"name": "the phonons' Boltzmann equation with three-phonon, four-phonon and isotope scattering, and wave-like tunnelling between branches, on forces from r²SCAN", "program": "Our DFT code, phono3py 4.13 and FourPhonon 1.3, with our own scripts for the force constants", "known_error": "In our tests near 300 K, some in PBEsol, crystals that were too anharmonic for this method or had imaginary modes came out at 0.3 to 4 times the measured value."}, "notes": ["Wavevectors q are in the reciprocal axes of the conventional cell.", "Our tests of these vibrations against measurement had no crystal with a partly filled 4f shell in the core.", "The remaining notes are on the crystal's structure and ground state.", "Nd is calculated as trivalent, with its 4f electrons held in the core, so their moment and levels are left out. Its PAW file is pslibrary's, regenerated with an added f projector that was set by agreement with VASP."], "caution": "Some of these results are doubtful; see the notes after them.", "structure": {"cell": {"a": 13.262, "b": 3.95, "c": 7.407, "beta": 105.07}, "sites": [["K", "4i", 0.1428, 0, 0.0648], ["Nd", "4i", 0.1495, 0, 0.5794], ["Pd", "4i", 0.4937, 0, 0.7268], ["O", "4i", 0.0063, 0, 0.3051], ["O", "4i", 0.3322, 0, 0.6346], ["O", "4i", 0.348, 0, 0.2188]], "relaxed_in": "r²SCAN", "starting_structure": "a measured one from the Crystallography Open Database"}, "values": {"conductivity_W_per_m_K": null}, "ground_state": {"method": "r²SCAN", "program": "our DFT code", "energy_above_hull_meV_per_atom": 0, "magnetic_order_without_4f_moments": "none"}, "notes_on_the_results": {"notes": ["The conductivity isn't settled, since at 600 K the calculated widths of its phonons are on average 8.7% of their frequencies, and we trust this perturbation theory only up to 8%. The fitted force constants give no imaginary phonon.", "The solution itself came to 2.22 W/(m K), as a mean over directions. That and the figures below may be far off, and count as no values. In our tests, crystals that were too anharmonic mostly came out at 0.4 to 0.9 times their measured conductivities, but CuI at 4 times. The force constants were fitted to the forces in 118 randomly displaced supercells, with Born charges found by perturbation theory in our DFT code with r²SCAN.", "By direction, the solution came to 2.96 W/(m K) along a, 2.82 along b and 0.95 along c, and its principal values are 0.87, 2.82 and 2.97. The lowest lies 4° from the normal to a and b.", "The heat capacity is 2.53 MJ/(m³ K). In displacements as large as classical thermal motion's, the cubic forces are 26% of the harmonic ones. The strongest bonds set that figure, which says little of a loosely held atom. Over all the modes, most of which carry little heat, the phonons' widths are on average 8.7% of their frequencies. Four-phonon collisions make 15% of the scattering of those that carry the heat.", "Half of the heat is carried by phonons below 53 cm⁻¹, and nine tenths below 237, in a spectrum that reaches 733 and whose widest gap runs from 424 to 471. Half is carried by free paths of over 16 nm, in modes that hold 0.57% of the heat capacity. Half is carried by phonons that are faster than 3.0 km/s, and half by those that live longer than 5.1 ps. These medians follow whichever modes still carry the heat, so more scattering can raise them. Those figures are of the mean over directions. In the worst one, half of the heat is carried by modes that hold 0.20% of the heat capacity, and the carriers' velocities have a median component that way of 1.7 km/s, and their lifetimes a median of 6.6 ps. In the best, those are 0.21%, 2.7 km/s and 6.1 ps.", "By frequency, in steps of 100 cm⁻¹ from zero, the shares of the heat are 76, 13, 3, 1, 1 and 2%, with 5% above 600. By branch, counted from the lowest at each wavevector, the first 6 carry 14, 30, 29, 2, 2 and 1%, and the other 30 together 22%.", "These are the 8 modes with the largest shares of the heat on this mesh of 910 wavevectors, each with its number of equivalent wavevectors, its frequency, speed and lifetime, and their joint share: branch 2 at q = (1/5, 0, 0), ×2, 17 cm⁻¹, 3.2 km/s, 160 ps, 6.3%; branch 3 at q = (1/5, 1/13, 0), ×4, 50 cm⁻¹, 5.8 km/s, 13 ps, 3.7%; branch 3 at q = (0, 1/13, 0), ×2, 42 cm⁻¹, 6.2 km/s, 12 ps, 2.4%; branch 3 at q = (1/5, 0, 0), ×2, 32 cm⁻¹, 6.0 km/s, 16 ps, 2.3%; branch 2 at q = (0, 1/13, 0), ×2, 20 cm⁻¹, 3.1 km/s, 39 ps, 2.1%; branch 3 at q = (1/5, 0, −1/7), ×2, 32 cm⁻¹, 5.0 km/s, 16 ps, 1.9%; branch 3 at q = (1/5, 1/13, −1/7), ×4, 50 cm⁻¹, 5.5 km/s, 7.4 ps, 1.9%; branch 3 at q = (0, 1/13, 1/7), ×4, 45 cm⁻¹, 5.6 km/s, 6.5 ps, 1.7%. The modes nearest Γ also stand for the longer waves that the mesh misses, so their shares, and those of the lowest frequencies, depend on the mesh. The four-phonon rates are sampled at random, so the lifetime and share of a mode that is scattered mostly that way can be far off.", "It would be 21% higher without four-phonon scattering, the same with one isotope of each element, and the same by relaxation times. Tunnelling between modes gives 17% of it, or 0.38 W/(m K), which is left out of the shares of the heat above. Our own correction for the longest sound waves, which phono3py's mesh samples poorly, gives 11% of the conductivity. In grains of 100 nm, whose walls scatter every phonon, it is 1.78 W/(m K), or 80% as much. That includes 0.38 W/(m K) of tunnelling, which was calculated again with the walls' scattering added to the modes' widths. Of the heat in those grains, tunnelling aside, half is carried below 65 cm⁻¹ and nine tenths below 408, and the lowest three branches carry 65%. With tunnelling, the conductivity within such a grain is 2.20 W/(m K) along a, 2.39 along b and 0.80 along c. Tunnelling isn't calculated again for the mean values without four-phonon scattering and with one isotope of each element, but is held at 0.38 W/(m K).", "By the fitted force constants, the lowest optical mode at Γ is 87 cm⁻¹, moving the atoms mostly along b, with 62% of its kinetic energy on Nd, 21% on K and 13% on Pd; and the lowest mode of the waves that double the cell, at q = (0, 0, 1/2), is 35 cm⁻¹, moving the atoms mostly along b, with 55% of its kinetic energy on Nd, 30% on Pd and 13% on O. Under 40 cm⁻¹ the fit can be off by tens of cm⁻¹, and can hide a weak instability. A mode can be low because its atoms are heavy, so these shares needn't show which atom is held most loosely.", "At 600 K its phonons are strongly damped. Heat then also shifts their frequencies, which is left out, and can change the value by a third or more. The 4f levels of Nd, which scatter phonons and hold heat in a real crystal, are left out.", "A separate calculation of its harmonic spectrum, by frozen waves, found no imaginary mode at its own wavevectors.", "The remaining notes are on the crystal's structure and ground state.", "In our tests on compounds of Rh, Ir, Pd, Pt or Au with oxygen or a halogen, so narrow a gap in r²SCAN was typically 45 to 65% narrower than HSE06's, which may itself be too wide."]}, "run_times": {"this_property": ["Drawing of randomly displaced supercells: 1 s on 4 vCPUs (AMD EPYC).", "Our DFT code, r²SCAN single point, 98 runs: from 8 s (48 atoms, 2×2×2 k-mesh) to 46 s (60 atoms, 3×3×3 k-mesh) on 16 vCPUs (AMD EPYC), summing to 24 min.", "Our DFT code, r²SCAN single point, 24 runs (36 atoms): from 17 s (2×2×2 k-mesh) to 31 s (12 k-points) on 4 vCPUs (AMD EPYC), summing to 9.9 min.", "Our DFT code, r²SCAN DFPT permittivity and Born charges with their ground state (12 atoms, 128 k-points, 400-point k-mesh for the field's response in a reduced basis, 720-point k-mesh for the sum of the electric susceptibility): 4.8 min on 16 vCPUs (AMD EPYC).", "phono3py and FourPhonon, phonon Boltzmann transport with three-phonon scattering and randomly sampled four-phonon processes, after a fit of force constants to given forces (12 atoms, 910 three-phonon q-points): 9.0 min on 16 vCPUs (AMD EPYC).", "Together these used 11 vCPU-hours."]}}